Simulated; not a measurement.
{"formula": "C6H12O6", "space_group": "P-1", "property": "band gap", "method": {"name": "HSE06, without phonons or spin–orbit coupling, but for the values that name the coupling", "program": "dft", "known_error": "In our tests on crystals of molecules or rare-gas atoms, HSE06's gap was 2 to 4.6 eV narrower than our G₀W₀'s and 3.8 narrower than one measured band gap, though 0.3 above one edge of absorption."}, "notes": ["HSE06's band edges were sought on its k-mesh, at points where the ground state's bands lie at or near their edges, and where its own levels pointed to a narrower gap. So a place that symmetry doesn't fix is usually taken from those bands, and is only rough.", "Coordinates of k are in the reciprocal axes of the conventional cell."], "values": {"band_gap_eV": 7.07, "gap_type": "indirect", "valence_top_at": "zone-boundary point k = (0.5, 0, 0)", "conduction_bottom_at": "near k = (0.09, 0.26, −0.37)", "least_direct_gap_eV": 7.16, "least_direct_gap_at": "near k = (0.15, 0.25, −0.42)", "band_gap_with_spin_orbit_eV": 7.06}, "structure": {"cell": {"a": 6.659, "b": 6.614, "c": 8.458, "alpha": 94.16, "beta": 100.94, "gamma": 97.83}, "sites": [["C", "2i", 0.0413, 0.1673, 0.4026], ["C", "2i", 0.1201, 0.8283, 0.4921], ["C", "2i", 0.2106, 0.0442, 0.4676], ["C", "2i", 0.2795, 0.4357, 0.9976], ["C", "2i", 0.3938, 0.6368, 0.0905], ["C", "2i", 0.4263, 0.2798, 0.9849], ["H", "2i", -0.0059, 0.3013, 0.0021], ["H", "2i", 0.0375, 0.9042, 0.7181], ["H", "2i", 0.0459, 0.7457, 0.3733], ["H", "2i", 0.1423, 0.3786, 0.2762], ["H", "2i", 0.2074, 0.4657, 0.8751], ["H", "2i", 0.2447, 0.581, 0.52], ["H", "2i", 0.2927, 0.8754, 0.193], ["H", "2i", 0.3002, 0.1203, 0.584], ["H", "2i", 0.2914, -0.0068, 0.959], ["H", "2i", 0.4528, 0.6101, 0.2167], ["H", "2i", 0.4726, 0.1317, 0.3905], ["H", "2i", 0.489, 0.2437, 0.1078], ["O", "2i", 0.1245, 0.354, 0.0787], ["O", "2i", 0.1318, 0.3711, 0.3902], ["O", "2i", 0.254, 0.783, 0.0899], ["O", "2i", 0.2831, 0.7254, 0.565], ["O", "2i", 0.3183, 0.0998, 0.8886], ["O", "2i", 0.3445, 0.0326, 0.3555]], "relaxed_in": "r²SCAN+rVV10", "starting_structure": "a measured one from the Crystallography Open Database"}, "ground_state": {"method": "r²SCAN+rVV10", "program": "dft", "energy_above_hull_meV_per_atom": 187, "band_gap_eV": 5.78, "magnetic_order": "none"}, "notes_on_the_results": {"notes": ["The gap with spin–orbit coupling is HSE06's, less the 0.01 eV that the coupling takes from the gap in r²SCAN on this structure.", "The remaining notes are on the crystal's structure and ground state.", "Another structure of this formula, a measured one (COD 5000199) in space group P2_12_12_1, made of separate C₃H₆O₃ molecules, lies 37 meV per atom below the crystal."]}, "run_times": {"this_property": ["HSE06 single point with band energies (48 atoms, 18 k-points, bands at 8 k-points): 21 s on 16 vCPUs (Intel Xeon).", "r²SCAN single point, 2 runs (48 atoms): 10 s (30 k-points) and 15 s (120 k-points) on 16 vCPUs (Intel Xeon).", "r²SCAN single point with band energies, 3 runs (48 atoms, 30 k-points): from 11 s (bands at 30 k-points) to 18 s (bands at 52 k-points) on 16 vCPUs, summing to 43 s.", "r²SCAN+SOC single point with band energies (48 atoms, 30 k-points, with a search for the band edges over many further k-points): 33 s on 16 vCPUs (Intel Xeon).", "Together these used 33 vCPU-minutes.", "Of these, the runs added for a study of the band edges with spin–orbit coupling (methods run: r²SCAN, r²SCAN+SOC) used 27 vCPU-minutes.", "A calculation may also rest on runs that weren't added for it."]}}